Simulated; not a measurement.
{"formula": "C24H12F8I2N6O2", "space_group": "P-1", "property": "orbital make-up of the electronic states", "method": {"name": "r²SCAN+rVV10, with Löwdin's projections of the states", "program": "our DFT code", "known_error": "In our tests on 61 crystals, our DFT code and VASP agreed within 0.05 eV on a centre and 1 point on a share nine times in ten, but another choice of orbitals often changes a share by 10 to 60% of itself, and typically moves a centre by 0.1 eV, or by 0.3 for an early metal's d and 0.7 for a metal's p."}, "notes": ["Our DFT code projects the states on free atoms' orbitals, made orthogonal by Löwdin's method, and our own script averages over energy, so counts and shares are approximate.", "A shell's centre is the mean energy of the middle 80% of its filled states, over all its element's atoms, and its marks are the means around their 10% and 90% points. Its count includes its share of the bonds, so a formally empty shell has one too.", "Energies are from the valence-band top, and states are counted down to −12 eV. A shell may have gaps between its marks, so its centre is a mean and needn't be a level. Weight in a distant band can pull a mark far out, and the centre too.", "The shares of the highest filled and the lowest empty state are means over any states that are degenerate with them. Those within 0.3 eV can differ, since a flatter band nearby can outweigh that state.", "The rest of the states lies in shells that aren't named, such as most elements' outer s, or in no orbital, as between the atoms.", "These states are calculated without spin–orbit coupling, which would split I 5p."], "caution": "Some of these results are doubtful; see the notes after them.", "values": {"filled_shells": {"C 2p": {"electrons_per_atom": 2.5, "centre_eV": -5.47, "lower_mark_eV": -10.1, "upper_mark_eV": -1.0}, "H 1s": {"electrons_per_atom": 0.6, "centre_eV": -6.31, "lower_mark_eV": -10.2, "upper_mark_eV": -3.0}, "O 2p": {"electrons_per_atom": 4.5, "centre_eV": -4.74, "lower_mark_eV": -8.8, "upper_mark_eV": -0.9}, "N 2p": {"electrons_per_atom": 3.3, "centre_eV": -4.28, "lower_mark_eV": -8.7, "upper_mark_eV": -0.6}, "I 5p": {"electrons_per_atom": 4.8, "centre_eV": -1.52, "lower_mark_eV": -4.6, "upper_mark_eV": -0.3}, "F 2p": {"electrons_per_atom": 5.2, "centre_eV": -6.36, "lower_mark_eV": -9.6, "upper_mark_eV": -3.6}}, "shares_within_0.3_eV_of_the_valence_band_top_percent": {"C 2p": 32, "N 2p": 31, "I 5p": 18, "O 2p": 8, "F 2p": 3, "H 1s": 1, "the rest": 7}, "shares_within_0.3_eV_of_the_conduction_band_bottom_percent": {"N 2p": 50, "C 2p": 47, "the rest": 2}, "shares_of_the_highest_filled_state_percent": {"C 2p": 47, "I 5p": 27, "O 2p": 10, "N 2p": 9, "F 2p": 5, "the rest": 1}, "shares_of_the_lowest_empty_state_percent": {"C 2p": 49, "N 2p": 48, "the rest": 2}}, "structure": {"cell": {"a": 5.617, "b": 10.1, "c": 11.442, "alpha": 77.43, "beta": 77.69, "gamma": 81.62}, "sites": [["C", "2i", 0.0034, 0.0864, 0.2749], ["C", "2i", 0.0432, 0.6181, 0.5884], ["C", "2i", 0.0824, 0.6025, 0.2757], ["C", "2i", 0.1285, 0.4633, 0.3221], ["C", "2i", 0.1336, 0.9962, 0.6269], ["C", "2i", 0.2304, 0.9457, 0.8562], ["C", "2i", 0.2535, 0.6748, 0.1904], ["C", "2i", 0.3295, 0.0531, 0.647], ["C", "2i", 0.361, 0.403, 0.2773], ["C", "2i", 0.3785, 0.0269, 0.7639], ["C", "2i", 0.4685, 0.5247, 0.8093], ["C", "2i", 0.481, 0.613, 0.1443], ["H", "2i", -0.016, 0.7253, 0.5561], ["H", "2i", 0.1584, 0.1306, 0.2877], ["H", "2i", 0.2597, 0.9255, 0.9493], ["H", "2i", 0.4355, 0.1184, 0.5721], ["H", "2i", 0.4513, 0.399, 0.5603], ["H", "2i", 0.474, 0.9295, 0.2155], ["O", "2i", 0.3958, 0.6591, 0.463], ["N", "2i", 0.0441, 0.8895, 0.8369], ["N", "2i", 0.0815, 0.0315, 0.5087], ["N", "2i", 0.2593, 0.5663, 0.5473], ["I", "2i", 0.2641, 0.2747, 0.9882], ["F", "2i", 0.1307, 0.3282, 0.6845], ["F", "2i", 0.1941, 0.8087, 0.1541], ["F", "2i", 0.2524, 0.5913, 0.8474], ["F", "2i", 0.4238, 0.2707, 0.3186]], "relaxed_in": "r²SCAN+rVV10", "starting_structure": "a measured one from the Crystallography Open Database"}, "ground_state": {"method": "r²SCAN+rVV10", "program": "our DFT code", "energy_above_hull_meV_per_atom": 424, "magnetic_order": "none"}, "notes_on_the_results": {"notes": ["What a shell has below the lowest energy that is counted, as in the 2s bands of N, O and F, is left out, so its count can be short. That limit may run through a band here, so the marks and centres of C 2p and H 1s may depend on it.", "The remaining notes are on the crystal's structure and ground state.", "In our tests on crystals of molecules, so narrow a gap in r²SCAN+rVV10 was typically 25 to 40% narrower than HSE06's, which may itself be too narrow."]}, "run_times": {"this_property": ["Our DFT code, r²SCAN+rVV10 single point with density of states (54 atoms, 45 k-points, 300-point k-mesh for the density of states): 2.1 min on 16 vCPUs (AMD EPYC)."]}}